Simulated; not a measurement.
{"formula": "Na2LaScTe4", "space_group": "P2/m", "property": "refractive index and optical absorption", "method": {"name": "r²SCAN+rVV10 by independent particles, moved to HSE06's gap, without excitons, local fields, phonons or spin–orbit coupling", "program": "dft", "known_error": "In our tests on 54 crystals with direct gaps over 1.2 eV, it missed the refractive index measured below the gap by 3% on average, while Abbe numbers were about a quarter too high, and absorption near the edge was often only half the measured."}, "notes": ["If p, d or f levels of Te form a band edge, spin–orbit coupling mixes them, which can brighten a weak or forbidden transition, though not one that parity forbids, and can shrink the spread between polarisations. r²SCAN+rVV10 misplaces the f levels of La, so the transitions from or to them are unreliable.", "The onsets share the error of HSE06's gap. In our tests on 150 semiconductors to which it gave 1 to 4 eV, HSE06 missed the measured gap by 0.3 eV on average, and was up to about 1 eV too narrow in ionic ones.", "The remaining notes are on the crystal's structure and ground state.", "The gap in r²SCAN+rVV10 is typically 20 to 30% too narrow, by our tests.", "With spin–orbit coupling a gap in r²SCAN+rVV10 is usually too narrow, so it needn't be nearer the real one than the gap without."], "caution": "Some of these results are doubtful; see the notes after them.", "values": {"refractive_index_at_long_wavelengths": 2.69, "electronic_permittivity": 7.24, "refractive_index_at_589_nm": 3.21, "refractive_index_at_589_nm_by_polarisation": {"perpendicular to the ab plane": 2.89, "along b": 3.35, "along a": 3.37}, "birefringence_at_long_wavelengths": 0.212, "birefringence_at_589_nm": 0.481, "abbe_number": null, "onset_of_direct_absorption_at_1_per_μm_eV": 2.34, "onset_above_band_gap_eV": 0.66, "onset_of_direct_absorption_at_10_per_μm_eV": 2.5, "direct_absorption_at_589_nm_per_μm": 0.35, "efficiency_of_an_ideal_solar_cell_0.5_μm_thick_by_direct_absorption_percent": 13.5}, "structure": {"cell": {"a": 7.679, "b": 4.417, "c": 7.837, "beta": 108.94}, "sites": [["Na", "1a", 0, 0, 0], ["Na", "1e", 0.5, 0.5, 0], ["La", "1f", 0, 0.5, 0.5], ["Sc", "1g", 0.5, 0, 0.5], ["Te", "2m", 0.2674, 0, 0.7392], ["Te", "2n", 0.2765, 0.5, 0.2723]], "relaxed_in": "r²SCAN+rVV10", "starting_structure": "a calculated one from the Alexandria database"}, "ground_state": {"method": "r²SCAN+rVV10", "program": "dft", "energy_above_hull_meV_per_atom": 29, "magnetic_order": "none"}, "notes_on_the_results": {"notes": ["Every transition is moved up by 0.38 eV, which makes the least direct gap 1.68 eV, as in HSE06. That is also its band gap.", "The transition across r²SCAN+rVV10's least direct gap, at Γ, is forbidden or nearly so: its Kane energy 2|p|²/m is under 0.01 eV. The first transition at that point whose mean Kane energy is 1 eV or more lies 0.69 eV higher.", "Direct absorption that is under 1 per μm, but can still matter in a thick piece, begins at the least direct gap of 1.68 eV.", "Some polarisation reaches 1 per μm at 2.12 eV, and at 2.53 eV all of them do, a spread of 0.42 eV. The first polarisation lies along b and the last perpendicular to the ab plane, 90° apart.", "Up to 9 eV, the mean ε₂, smoothed by 0.1 eV, has peaks of 11 at 2.8 eV and 8.0 at 5.4 eV.", "Light of 589 nm lies above the direct gap, so the index there is the real part of a complex one, which we haven't tested and which can change fast with the wavelength. The mean index rises by 1.0063 from 656 to 486 nm, for an Abbe number of 2.2, which doesn't count, since the crystal absorbs at or near those wavelengths.", "Sunlight (AM1.5G) offers 23.1 mA/cm² above the band gap of 1.68 eV, of which a film 500 nm thick on a mirror, with no reflection at its front, absorbs 10.8. With only the radiative loss of a perfect absorber with that gap, a film's efficiency would be 13.5%.", "Spin–orbit coupling, which is left out, narrows the least direct gap by 0.29 eV, and may move the onsets by as much. The absorption at 589 nm could then be much stronger."]}, "run_times": {"this_property": ["HSE06 single point with band energies (8 atoms, 54 k-points, bands at 6 k-points): 10 s on 16 vCPUs (AMD EPYC).", "r²SCAN+rVV10 single point with independent-particle optics (8 atoms, 72 k-points, 36-point k-mesh for the optics, 114 bands, k·p interpolation between the k-points): 75 s on 4 vCPUs (Intel Xeon).", "r²SCAN+rVV10 single point with independent-particle optics (8 atoms, 72 k-points, 1 k-point for the optics, 31 empty bands): 29 s on 4 vCPUs (Intel Xeon).", "Together these used 9.6 vCPU-minutes."]}}